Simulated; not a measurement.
{"formula": "NiI2", "space_group": "R-3m", "property": "relaxed structure and formation energy", "method": {"name": "r²SCAN+U+rVV10 (U = 2.4 eV on Ni)", "program": "our DFT code", "known_error": "On oxides and halides with a U in our tests, it missed measured formation enthalpies by 0.03 eV per atom and volumes by 2% on average. Its competing phases and elements may have used any of our builds. Put on one zero, their energies agreed within 0.13 meV per atom in nine of ten, but about one magnetic run in fifty ended in another state."}, "notes": ["A learned potential took the relaxation's first steps, and DFT finished it. No distortion of lower symmetry was looked for, except any that an order of spins or orbitals brings, so the crystal may be unstable against one.", "The values with spin–orbit coupling rest on a further run, with no atom moved and the spins started along c. All the others leave it out. In our tests on six compounds, our DFT code and VASP differed by 0.01 eV per atom on average in the coupling's effect on the formation energy.", "The hull is built from a list of measured and predicted phases of these elements, in the same method. Most of those were relaxed by a learned potential and then loosely by DFT, which in a few left the potential's cell as it was.", "The energies of the metals with a U, and of O₂, F₂ and Cl₂, each have a shift that is fitted to measured formation enthalpies.", "The formation energy is relative to Ni's fitted energy and solid I₂.", "Its gap is called direct or indirect in the zone of the magnetic cell, which is twice as large as the crystal's primitive cell and folds its bands.", "In our tests on five chlorides and bromides, the gap in r²SCAN with a U was up to 1.5 eV too narrow.", "With spin–orbit coupling a gap in r²SCAN+U+rVV10 is usually too narrow, so it needn't be nearer the real one than the gap without.", "r²SCAN+U+rVV10 can choose the wrong magnetic order, or give one to a crystal that really has none."], "caution": "Some of these results are doubtful; see the notes after them.", "values": {"formation_energy_eV_per_atom": -0.283, "energy_above_hull_meV_per_atom": 0, "band_gap_eV": 1.63, "gap_is_direct": false, "least_direct_gap_eV": 1.81, "density_g_per_cm3": 5.79, "volume_Å3_per_atom": 29.86, "magnetic_order": "antiferromagnetic", "kind_of_order_is_decided_in_this_method": true, "net_moment_μB_per_formula_unit": 0.0, "formation_energy_with_spin_orbit_eV_per_atom": -0.267, "band_gap_with_spin_orbit_eV": 1.29, "dimensions_of_bonding": 2, "is_polar": false, "nearest_neighbours_Å": {"Ni–I": 2.76}, "neighbours": {"Ni": "6 I at 2.76 Å [NiI₆ octahedron]", "I": "3 Ni at 2.76 Å"}, "shortest_distances_of_other_pairs_Å": {"Ni–Ni": 3.95}, "lowest_mixture_of_other_formulas": [{"formula": "NiI3", "space_group": "C2/m", "share_of_atoms": 0.889, "formation_energy_eV_per_atom": -0.088, "structure_is_from": "OQMD"}, {"formula": "Ni", "share_of_atoms": 0.111}], "energy_above_that_mixture_meV_per_atom": -205}, "measured": ["Measured on NiI2 (P-3m1): band gap 2.03 eV (film, 1 layer, 2 K, scanning tunnelling spectroscopy).", "Measured on NiI2 (P-3m1): band gap 1.65 eV (film, 1 layer, 5 K, scanning tunnelling spectroscopy).", "Measured: band gap 1.7 eV (charge-transfer gap).", "Measured: density 5.83 g/cm³ (hexagonal).", "Measured: density 5.834 g/cm³ (CdCl2 type, 298 K).", "Measured: density 5.8 g/cm³.", "Measured: formation enthalpy -86 kJ/mol, or -0.297 eV/atom (298 K).", "Measured: formation enthalpy -22.4 kcal/mol, or -0.324 eV/atom (298 K).", "Measured: formation enthalpy -96.65 kJ/mol (298 K).", "Measured: optical gap 1.25 eV.", "Measured: optical gap 1.58 eV (assuming an indirect gap, at 7 K, from a Tauc plot of photocurrent, on a thick exfoliated flake)."], "structure": {"cell": {"a": 3.948, "c": 19.913}, "sites": [["Ni", "3a", 0, 0, 0], ["I", "6c", 0, 0, 0.2555]], "relaxed_in": "r²SCAN+U+rVV10 (U = 2.4 eV on Ni)", "before_relaxation": {"source": "a calculated one from the Materials Project", "space_group": "R-3m", "cell": {"a": 3.955, "c": 21.024}, "sites": [["Ni", "3a", 0, 0, 0], ["I", "6c", 0, 0, 0.2605]]}}, "notes_on_the_results": {"notes": ["Through its 6 I, Ni shares edges with 6 Ni.", "The strongest bonds, judged by their lengths, form layers, and the shortest contact between those is I–I at 4.21 Å.", "Another structure of this formula, one built by analogy with a form of CoI₂, in space group P-3m1, lies 1 meV per atom above the crystal, which counts as a tie, and has nearly the same volume.", "The lowest calculated mixture of competing phases rests on the fitted energy of Ni, with which that metal's compounds are usually off by 0.1 eV for each of its atoms, and seldom by over 0.3. Alloys and other metal-rich compounds of Ni are left out in r²SCAN+U+rVV10, and one of them might lower the mixture.", "Occupations of the d shells' natural orbitals, out of 1 for each spin, with U = 2.4 eV on Ni: Ni, majority 1.00 × 5 and minority 0.99 × 3, 0.26 × 2."]}, "run_times": {"relaxation_and_ground_state": ["Our DFT code, r²SCAN+U+rVV10 single point, 9 runs: from 5 s (3 atoms, 108 k-points, light settings) to 17 s (12 atoms, 32 k-points, spin-polarised, light settings) on 4 vCPUs (AMD EPYC), summing to 83 s.", "Our DFT code, r²SCAN+U+rVV10 relaxation, 2 runs (3 atoms, spin-polarised): 8 s (108 k-points, 4 steps) and 15 s (100 k-points, 8 steps) on 4 vCPUs (AMD EPYC).", "Our DFT code, r²SCAN+U+rVV10 relaxation, 3 runs (spin-polarised): from 8 s (3 atoms, 512 k-points, 4 steps) to 12 s (6 atoms, 256 k-points, 7 steps) on 16 vCPUs (AMD EPYC), summing to 30 s.", "Our DFT code, r²SCAN+U+rVV10 single point with band energies (6 atoms, 256 k-points, bands at 50 k-points, spin-polarised): 9 s on 16 vCPUs (AMD EPYC).", "Our DFT code, r²SCAN+U+rVV10 single point with band energies, 2 runs (6 atoms, spin-polarised): 8 s (49 k-points, bands at 13 k-points) and 15 s (256 k-points, bands at 23 k-points) on 4 vCPUs (AMD EPYC).", "Our DFT code, r²SCAN+U+rVV10+SOC single point with band energies (6 atoms, 49 k-points, bands at 13 k-points): 96 s on 4 vCPUs (AMD EPYC).", "Our DFT code, r²SCAN+U+rVV10+SOC single point with band energies (6 atoms, 49 k-points, with a search for the band edges over many further k-points): 1.7 min on 16 vCPUs (Intel Xeon).", "Together these used 53 vCPU-minutes."]}}